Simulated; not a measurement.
{"formula": "La6P3Se2S", "space_group": "C2/m", "property": "Bader charges", "method": {"name": "r²SCAN+rVV10, with Bader's analysis of the density", "program": "our DFT code", "known_error": "In our tests on over 100 crystals, our DFT code's and VASP's mean charges of an element differed by 0.01 e in the median, and by about 0.3 e at most, in perchlorates, where our DFT code's match a calculation with all the electrons."}, "notes": ["A Bader charge is not an oxidation state: in a salt it's usually smaller, and in an alloy it also counts how the atoms share the space.", "Our own script averages the atoms' charges, and gives any maximum of the density on a bond between two like atoms of a non-metal or metalloid to those atoms.", "Electrons between the atoms, as in an electride, count as an atom's unless the density has a maximum there."], "values": {"mean_charges_e": {"La": 1.64, "P": -1.84, "Se": -1.42, "S": -1.48}, "mean_basin_volumes_Å3": {"La": 22.7, "P": 32.0, "Se": 33.2, "S": 30.4}}, "structure": {"cell": {"a": 18.623, "b": 4.251, "c": 8.554, "beta": 103.65}, "sites": [["La", "4i", 0.163, 0, 0.0924], ["La", "4i", 0.1677, 0, 0.5737], ["La", "4i", 0.4964, 0, 0.752], ["P", "2a", 0, 0, 0], ["P", "4i", 0.3328, 0, 0.6658], ["Se", "4i", 0.3336, 0, 0.1666], ["S", "2c", 0, 0, 0.5]], "relaxed_in": "r²SCAN+rVV10", "starting_structure": "a calculated one from the Alexandria database"}, "ground_state": {"method": "r²SCAN+rVV10", "program": "our DFT code", "energy_above_hull_meV_per_atom": 3, "magnetic_order": "none"}, "run_times": {"this_property": ["Our DFT code, r²SCAN+rVV10 single point with Bader charges (12 atoms, 288 k-points): 22 s on 16 vCPUs (AMD EPYC)."]}}